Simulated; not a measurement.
{"formula": "ZnP2", "space_group": "P2_1/c", "property": "electronic permittivity and Born charges", "method": {"name": "HSE06 perturbation theory, with the ions held, on the structure from r²SCAN", "program": "dft", "known_error": "In our tests of HSE06 on 19 crystals without moments, the electronic permittivity was typically 2% from the measured one, and at worst 35% too low."}, "notes": ["The structure's stability wasn't tested in HSE06."], "caution": "Some of these results are doubtful; see the notes after them.", "structure": {"cell": {"a": 8.811, "b": 7.264, "c": 7.534, "beta": 102.35}, "sites": [["Zn", "4e", 0.082, 0.2472, 0.3945], ["Zn", "4e", 0.3923, 0.5962, 0.2244], ["P", "4e", 0.0766, 0.7439, 0.8949], ["P", "4e", 0.2351, 0.5191, 0.4401], ["P", "4e", 0.242, 0.5157, 0.9283], ["P", "4e", 0.3756, 0.573, 0.7166]], "relaxed_in": "r²SCAN", "starting_structure": "a calculated one from the Materials Project"}, "values": {"electronic_permittivity": null, "refractive_index": null, "principal_refractive_indices": null, "birefringence": null, "reflectance_below_the_gap": null, "electronic_polarisability_Å3_per_formula_unit": null, "electronic_permittivity_tensor": null, "born_charges_e": null}, "ground_state": {"method": "r²SCAN", "program": "dft", "energy_above_hull_meV_per_atom": 0, "magnetic_order": "none"}, "notes_on_the_results": {"notes": ["The numbers that follow are only as calculated, and are too unsure to count as results. The response to a field didn't converge with the k-points of our usual mesh, and no finer one was run.", "Electronic permittivity ε∞, with the ions held: 7.68 along b, and from 7.88 to 8.51 in the plane of a and c, with a mean of 8.02. Well below the gap and above the vibrations, the mean gives a refractive index of 2.832, and the birefringence is 0.145.", "Born charges in e, as means over directions: Zn1 +1.56 (principal values +1.33, +1.53 and +1.82), Zn2 +1.49 (principal values +0.88, +1.50 and +2.09), P1 −0.84 (principal values −1.12, −1.00 and −0.41), P2 −0.77 (principal values −1.20, −0.73 and −0.37), P3 −0.74 (principal values −1.10, −0.78 and −0.36), P4 −0.70 (principal values −1.16, −0.75 and −0.19).", "Where the gap without exact exchange is narrow or closed, as it is here, HSE06's electronic permittivity can be far off.", "The remaining notes are on the crystal's structure and ground state.", "At its size, the gap in r²SCAN is typically 20 to 40% too narrow, by our tests, and can be under half the real one."]}, "run_times": {"this_property": ["HSE06 single point (24 atoms, 3×3×3 k-mesh): 1.7 min on 16 vCPUs (AMD EPYC).", "HSE06 DFPT permittivity and Born charges with their ground state (24 atoms, 3×3×3 k-mesh): 94 min on 16 vCPUs (AMD EPYC).", "Together these used 26 vCPU-hours."]}}